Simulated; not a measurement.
{"formula": "CrRu2", "space_group": "C2/m", "property": "plasma frequency and Fermi velocity", "method": {"name": "r²SCAN", "program": "The DFT code and BoltzTraP2 26.3.1", "known_error": "In our tests on 28 metals, its plasma frequencies missed the measured ones by 13% in the median and were mostly too high, most of all in the magnets Fe and FeSn, at 1.7 and 2.6 times the measured."}, "notes": ["BoltzTraP2 interpolated the bands from 5186 irreducible k-points. The sums over the Fermi surface are at 300 K, without spin–orbit coupling, averaged over magnetic domains. The plasma frequency is Drude's, unscreened. All electrons are taken to have one mean free path λ, which isn't calculated. Correlations that make electrons heavier are left out.", "These are the figures of the magnetic order that is given, and can change much with that order.", "The remaining notes are on the crystal's structure and ground state.", "r²SCAN puts the magnetic metals Cr, Fe and Co too low in energy beside many of their compounds, so one that has been made can seem unstable, most of all where that element is among its competing phases.", "r²SCAN can give a metal moments that are too large, or that the real one lacks, and can choose the wrong order."], "caution": "The crystal's structure or ground state is in some doubt; see the notes after the results.", "values": {"plasma_frequency_eV": 3.62, "rms_fermi_velocity_1e5_m_per_s": 2.95, "resistivity_times_mean_free_path_1e-16_ohm_m2": 12.0, "lowest_plasma_frequency_eV": 2.94, "highest_plasma_frequency_eV": 4.44, "resistivity_times_mean_free_path_along_best_axis_1e-16_ohm_m2": 8.59, "resistivity_times_mean_free_path_along_worst_axis_1e-16_ohm_m2": 16.6}, "structure": {"cell": {"a": 9.691, "b": 2.69, "c": 6.338, "beta": 103.94}, "sites": [["Cr", "4i", 0.0299, 0, 0.3065], ["Ru", "4i", 0.3023, 0, 0.36], ["Ru", "4i", 0.3605, 0, 0.972]], "relaxed_in": "r²SCAN", "starting_structure": "a calculated one from the Alexandria database"}, "ground_state": {"method": "r²SCAN", "program": "dft", "energy_above_hull_meV_per_atom": 77, "magnetic_order": "antiferromagnetic"}, "notes_on_the_results": {"notes": ["The plasma frequency is 4.44 eV along b, 3.30 at 11° from the normal to the ab plane and 2.94 at 11° from a, with a root mean square of 3.62. On their own k-mesh, these sums have 0.77 states per eV and atom at the Fermi level.", "The resistivity times λ is 8.59 × 10⁻¹⁶ Ω m² along b, 13.8 at 17° from the normal to the ab plane and 16.6 at 17° from a, with a harmonic mean of 12.0.", "The remaining notes are on the crystal's structure and ground state.", "In its magnetic order, a distortion shifts atoms by up to 0.03 Å, which is averaged out in the structure that is given."]}, "run_times": {"this_property": ["r²SCAN single point with band energies, 21 runs (12 atoms, 576 k-points, spin-polarised): from 43 s (bands at 471 k-points) to 76 s (bands at 472 k-points) on 16 vCPUs (AMD EPYC), summing to 23 min.", "BoltzTraP2, band interpolation and Boltzmann transport, 3 runs (12 atoms, 20 bands): from 5 s (244 irreducible k-points) to 20 s (1,891 irreducible k-points) on 4 vCPUs (AMD EPYC), summing to 32 s.", "BoltzTraP2, band interpolation and Boltzmann transport (12 atoms, 20 bands, 5,186 irreducible k-points): 83 s on 32 vCPUs (AMD EPYC).", "Together these used 6.9 vCPU-hours."]}}